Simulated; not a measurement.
{"formula": "Bi12CrO20", "space_group": "I23", "property": "magnetic ground state among collinear orders", "method": {"name": "r²SCAN+U (U = 1 eV on Cr)", "program": "dft", "known_error": "On oxides and halides with a U in our tests, it told rightly whether a magnet has a net moment or is an antiferromagnet in 158 of 184, missed measured ordered moments by 0.3 μB on average, and gave an order to 10 of 11 that really have none. Its competing phases and elements may have used any of our builds. Put on one zero, their energies agreed within 0.13 meV per atom in nine of ten, but about one magnetic run in fifty ended in another state."}, "notes": ["The moments are spins alone, and a site's is that within a sphere whose radius is about 0.4 of its atom's shortest bond.", "The values with spin–orbit coupling rest on a further run, with no atom moved and the spins started along c. All the others leave it out.", "In our tests on oxides, the gap in r²SCAN with a U missed measured ones by 0.5 eV on average, and was about as often too wide as too narrow.", "With spin–orbit coupling a gap in r²SCAN+U is usually too narrow, so it needn't be nearer the real one than the gap without."], "caution": "Some of these results are doubtful; see the notes after them.", "values": {"magnetic_order": "ferromagnetic", "kind_of_order_is_decided_in_this_method": false, "net_moment_μB_per_formula_unit": 2.0, "magnetisation_T": 0.044, "site_moments_μB": {"Cr": 1.51}, "with_spin_orbit": {"sizes_of_spin_moments_μB": {"Cr": 1.5}, "net_spin_moment_μB_per_formula_unit": 1.99}, "without_it_on_the_same_k_points": {"sizes_of_spin_moments_μB": {"Cr": 1.51}, "net_spin_moment_μB_per_formula_unit": 2.0}, "list_of_orders": [{"order": "spins opposed in half of the Cr–Cr pairs at 8.83 Å", "energy_meV_per_magnetic_atom": -0.5}, {"order": "spins opposed in all of the Cr–Cr pairs at 8.83 Å", "energy_meV_per_magnetic_atom": -0.4}, {"order": "parallel spins", "energy_meV_per_magnetic_atom": 0}, {"order": "no moments", "energy_meV_per_magnetic_atom": 1644}]}, "structure": {"cell": {"a": 10.196}, "sites": [["Bi", "24f", 0.0167, 0.1764, 0.6813], ["Cr", "2a", 0, 0, 0], ["O", "8c", 0.1007, 0.1007, 0.1007], ["O", "8c", 0.3047, 0.3047, 0.3047], ["O", "24f", 0.0123, 0.3667, 0.2519]], "relaxed_in": "r²SCAN+U (U = 1 eV on Cr)", "starting_structure": "a guess, made by putting other elements into another crystal's structure, and relaxing or resizing it with learned potentials"}, "ground_state": {"method": "r²SCAN+U", "program": "dft", "energy_above_hull_meV_per_atom": 1}, "notes_on_the_results": {"notes": ["By their coarse meshes of k-points, the list's energies can be several meV off.", "The magnetic order is undecided, since the lowest states are too close to rank with confidence. One of them has opposed spins and no net moment, and the values are for another. The spins lie 8.8 Å or more apart and hardly couple, so they would be paramagnetic at all but the lowest temperatures.", "No state is clearly lower than this one, of those found from four collinear starts. The list's distances and energies, per Cr, are from rougher runs with fewer k-points, on the structure relaxed from parallel spins. With the full k-points, and relaxed only where that promised a gain, the best other state lies 0.4 meV per Cr lower. That is so slight that parallel spins are shown by convention. In the list, the state at +1644 is a metal.", "The electrons with a U may settle in several states, and this is the lowest that a search found in this cell.", "The ground state's band edges weren't searched for again with spin–orbit coupling, so its gap with that may be too wide."]}}